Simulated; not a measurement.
{"material": "monolayer α-In₂Se₃ (tetrahedral In down) on Ir(111)", "family": "contacts to monolayer semiconductors", "design": {"channel": "tetra-down-In2Se3", "contact": "Ir", "face": null}, "system": "monolayer α-In₂Se₃ (tetrahedral In down) on Ir(111)", "channel": "α-In₂Se₃ (tetrahedral In down)", "contact": "Ir", "contact_structure": "fcc", "contact_face": "(111)", "method": "One unstrained sheet on a slab of the contact, relaxed in r²SCAN+rVV10 by our DFT code, with 0.1 eV of Gaussian smearing, from a structure that the learned potential PET-MAD had chosen and relaxed. The free sheet's HSE06 band edges, with spin–orbit shifts from r²SCAN in VASP, are placed by the electrostatic potential at the sheet's innermost atoms. The values are the cells' weighted mean.", "check_against_measurements": {"summary": "Against published spectra of 18 monolayers on clean conductors (such as those of Bruix et al.), hole barriers were 0.20 eV off (root mean square, and 0.64 at worst), and the change from one channel to another 0.13 eV off, while three monolayer transistors' electron barriers (Xing et al. and Liu et al.) were 0.16 to 0.63 eV under the calculated ones. The change from one contact to another is much less sure: in those spectra it was 0.23 eV off, no better than predicting no change (0.20), and in devices, mostly of thicker flakes that were calculated as one sheet, it was 0.34 eV off against 0.42, a gain that rests on one laboratory's series, with only 5 of 14 large calculated changes measured at half their size or more. One more measured contact gave no result, as its relaxation didn't settle. A later comparison, with one spectrum each of MoSSe, WSSe, PtTe₂, phosphorene, arsenene and PbI₂ (such as that of Sakano et al.), was worse: their hole barriers were 0.38 eV off (0.73 for phosphorene), and a change of channel 0.41 eV, against 0.73 for predicting none. Beyond those, only the dichalcogenides of Mo and W, PtSe₂, InSe and GaSe were compared. The other properties, the metallic compounds and most of the other contacts weren't.", "properties": {"electron barrier": {"bar": "missed, with an error of 0.23 eV in a change of contact in spectra, against 0.20 for predicting no change, though it met the bar in devices and, over all the spectra, for a change of channel", "least_change_taken_as_resolved": "0.45 eV"}, "hole barrier": {"bar": "missed, with an error of 0.23 eV in a change of contact in spectra, against 0.20 for predicting no change, though it met the bar in devices and, over all the spectra, for a change of channel", "least_change_taken_as_resolved": "0.45 eV"}}, "failed": {"a barrier's change between two contacts, against spectra": "an error in a change of 0.23 eV, against a bar of 0.40 and 0.20 for predicting no change, though it beat that against devices"}}, "limits": "This is an ideal, clean and static contact to an undoped sheet, unlike a metal that is evaporated straight onto one. The free sheet's edges are moved rigidly, which leaves out the contact's screening of the gap and the mixing of their states. Barriers read from transistors can be far lower. Only pure Fe, Co and Ni have spin, and no charge density wave is looked for, though a contact's free top layer can relax into one. The sheet can shift one thin slab's work function by up to about 0.3 eV.", "notes": ["its edges are moved with the potential at its middle, so once carriers enter a band that lies on one side, the barriers can be off by about 0.3 eV"], "caution": "Some of these results are doubtful; see the notes after them.", "definitions": "The electron barrier is the sheet's conduction edge less the Fermi level, and the hole barrier the Fermi level less its valence edge. The spacing is between the two facing planes of atoms. The work of separation parts the two without letting either relax.", "free_sheet": {"structure": "α", "lattice_A": [4.028, 4.028], "ionisation_energy_eV": 5.498, "electron_affinity_eV": 3.96}, "values": {"electron_barrier_eV": 0.624, "hole_barrier_eV": 0.913, "work_function_of_slab_underside_eV": 5.636, "vacuum_level_change_on_adding_sheet_eV": 0.328, "rigid_work_of_separation_J_per_m2": 0.966, "spacing_between_outer_planes_A": 2.393}, "cells": [{"contact_thickness": "4 planes", "contact_strains": [-0.0093, -0.0093], "area_A2": 56.2, "weight": 0.5, "values": {"electron_barrier_eV": 0.658, "hole_barrier_eV": 0.88, "work_function_of_slab_underside_eV": 5.623, "vacuum_level_change_on_adding_sheet_eV": 0.374, "rigid_work_of_separation_J_per_m2": 0.931, "spacing_between_outer_planes_A": 2.401}, "largest_force_eV_per_A": 0.031, "structure_from_learned_potential": {"cell_A": [[8.056, 0.0, 0.0], [-4.028, 6.976, 0.0], [0.0, 0.0, 29.905]], "symbols": ["Se", "In", "Se", "In", "Se", "Se", "In", "Se", "In", "Se", "Se", "In", "Se", "In", "Se", "Se", "In", "Se", "In", "Se", "Ir", "Ir", "Ir", "Ir", "Ir", "Ir", "Ir", "Ir", "Ir", "Ir", "Ir", "Ir", "Ir", "Ir", "Ir", "Ir", "Ir", "Ir", "Ir", "Ir", "Ir", "Ir", "Ir", "Ir", "Ir", "Ir", "Ir", "Ir", "Ir", "Ir", "Ir", "Ir", "Ir", "Ir", "Ir", "Ir"], "positions_A": [[2.68, 3.946, 16.112], [2.678, 6.183, 17.524], [2.711, 6.267, 20.005], [4.732, 5.101, 21.599], [2.71, 3.916, 22.887], [0.738, 7.315, 16.119], [0.764, 9.735, 17.309], [0.691, 9.752, 19.849], [2.708, 8.609, 21.592], [0.675, 7.445, 22.883], [6.707, 3.867, 15.73], [6.708, 6.08, 17.315], [6.735, 6.261, 19.85], [8.746, 5.103, 21.601], [6.738, 3.943, 22.905], [4.623, 7.315, 16.122], [4.595, 9.736, 17.313], [4.722, 9.757, 19.852], [6.732, 8.591, 21.528], [4.738, 7.442, 22.885], [5.359, 0.011, 13.698], [4.027, 2.326, 13.553], [2.687, 0.006, 13.552], [2.687, 4.64, 13.695], [1.348, 2.326, 13.552], [0.014, 0.011, 13.697], [0.015, 4.661, 13.575], [6.715, 2.314, 13.577], [5.36, 4.661, 13.576], [2.685, 6.201, 11.381], [5.37, 1.55, 11.381], [0.0, 6.201, 11.381], [4.028, 3.876, 11.381], [2.685, 1.55, 11.381], [-2.685, 6.201, 11.381], [1.343, 3.876, 11.381], [0.0, 1.55, 11.381], [-1.343, 3.876, 11.381], [4.028, 5.426, 9.19], [6.713, 0.775, 9.19], [1.343, 5.426, 9.19], [5.37, 3.101, 9.19], [4.028, 0.775, 9.19], [-1.343, 5.426, 9.19], [2.685, 3.101, 9.19], [1.343, 0.775, 9.19], [0.0, 3.101, 9.19], [-2.685, 4.651, 7.0], [-4.028, 6.976, 7.0], [2.685, 4.651, 7.0], [-1.343, 2.326, 7.0], [5.37, 0.0, 7.0], [0.0, 4.651, 7.0], [4.028, 2.326, 7.0], [2.685, 0.0, 7.0], [1.343, 2.326, 7.0]]}, "structure_after_dft": {"cell_A": [[8.056, 0.0, 0.0], [-4.028, 6.976, 0.0], [0.0, 0.0, 29.905]], "symbols": ["Se", "In", "Se", "In", "Se", "Se", "In", "Se", "In", "Se", "Se", "In", "Se", "In", "Se", "Se", "In", "Se", "In", "Se", "Ir", "Ir", "Ir", "Ir", "Ir", "Ir", "Ir", "Ir", "Ir", "Ir", "Ir", "Ir", "Ir", "Ir", "Ir", "Ir", "Ir", "Ir", "Ir", "Ir", "Ir", "Ir", "Ir", "Ir", "Ir", "Ir", "Ir", "Ir", "Ir", "Ir", "Ir", "Ir", "Ir", "Ir", "Ir", "Ir"], "positions_A": [[2.68, 3.929, 16.112], [2.683, 6.194, 17.466], [2.71, 6.274, 19.959], [4.741, 5.116, 21.562], [2.713, 3.964, 22.891], [0.716, 7.321, 16.113], [0.803, 9.755, 17.324], [0.665, 9.746, 19.862], [2.714, 8.624, 21.556], [0.709, 7.442, 22.894], [6.706, 3.861, 15.633], [6.708, 6.02, 17.345], [6.738, 6.316, 19.874], [8.74, 5.115, 21.564], [6.739, 3.953, 22.887], [4.649, 7.324, 16.113], [4.554, 9.758, 17.33], [4.756, 9.746, 19.866], [6.74, 8.606, 21.622], [4.714, 7.44, 22.896], [5.34, 0.018, 13.654], [4.022, 2.322, 13.543], [2.685, 0.006, 13.543], [2.686, 4.616, 13.655], [1.348, 2.322, 13.543], [0.031, 0.018, 13.654], [0.02, 4.662, 13.576], [6.713, 2.302, 13.578], [5.351, 4.662, 13.577], [2.685, 6.201, 11.392], [5.37, 1.55, 11.392], [0.0, 6.201, 11.392], [4.028, 3.876, 11.392], [2.685, 1.55, 11.392], [-2.685, 6.201, 11.392], [1.343, 3.876, 11.392], [0.0, 1.55, 11.392], [-1.343, 3.876, 11.392], [4.028, 5.426, 9.192], [6.713, 0.775, 9.192], [1.343, 5.426, 9.192], [5.37, 3.101, 9.192], [4.028, 0.775, 9.192], [-1.343, 5.426, 9.192], [2.685, 3.101, 9.192], [1.343, 0.775, 9.192], [0.0, 3.101, 9.192], [-2.685, 4.651, 7.008], [-4.028, 6.976, 7.008], [2.685, 4.651, 7.008], [-1.343, 2.326, 7.008], [5.37, 0.0, 7.008], [0.0, 4.651, 7.008], [4.028, 2.326, 7.008], [2.685, 0.0, 7.008], [1.343, 2.326, 7.008]]}}, {"contact_thickness": "5 planes", "contact_strains": [-0.0093, -0.0093], "area_A2": 56.2, "weight": 0.5, "values": {"electron_barrier_eV": 0.591, "hole_barrier_eV": 0.947, "work_function_of_slab_underside_eV": 5.648, "vacuum_level_change_on_adding_sheet_eV": 0.283, "rigid_work_of_separation_J_per_m2": 1.001, "spacing_between_outer_planes_A": 2.385}, "largest_force_eV_per_A": 0.028, "structure_from_learned_potential": {"cell_A": [[8.056, 0.0, 0.0], [-4.028, 6.976, 0.0], [0.0, 0.0, 32.146]], "symbols": ["Se", "In", "Se", "In", "Se", "Se", "In", "Se", "In", "Se", "Se", "In", "Se", "In", "Se", "Se", "In", "Se", "In", "Se", "Ir", "Ir", "Ir", "Ir", "Ir", "Ir", "Ir", "Ir", "Ir", "Ir", "Ir", "Ir", "Ir", "Ir", "Ir", "Ir", "Ir", "Ir", "Ir", "Ir", "Ir", "Ir", "Ir", "Ir", "Ir", "Ir", "Ir", "Ir", "Ir", "Ir", "Ir", "Ir", "Ir", "Ir", "Ir", "Ir", "Ir", "Ir", "Ir", "Ir", "Ir", "Ir", "Ir", "Ir", "Ir"], "positions_A": [[2.676, 3.947, 18.355], [2.674, 6.183, 19.766], [2.712, 6.264, 22.247], [4.732, 5.095, 23.839], [2.71, 3.913, 25.128], [0.735, 7.313, 18.359], [0.762, 9.734, 19.55], [0.69, 9.746, 22.089], [2.707, 8.605, 23.835], [0.675, 7.438, 25.124], [6.702, 3.866, 17.958], [6.704, 6.075, 19.557], [6.734, 6.258, 22.093], [8.745, 5.098, 23.838], [6.738, 3.939, 25.146], [4.619, 7.315, 18.366], [4.585, 9.739, 19.556], [4.723, 9.752, 22.094], [6.733, 8.587, 23.773], [4.737, 7.437, 25.126], [5.359, 0.01, 15.943], [4.026, 2.325, 15.794], [2.686, 0.004, 15.793], [2.686, 4.638, 15.942], [1.348, 2.324, 15.793], [0.014, 0.01, 15.944], [0.016, 4.66, 15.814], [6.715, 2.312, 15.817], [5.359, 4.66, 15.816], [2.685, 6.201, 13.634], [5.37, 1.55, 13.634], [0.0, 6.201, 13.634], [4.028, 3.876, 13.634], [2.685, 1.55, 13.634], [-2.685, 6.201, 13.634], [1.343, 3.876, 13.634], [0.0, 1.55, 13.634], [-1.343, 3.876, 13.634], [4.028, 5.426, 11.408], [6.713, 0.775, 11.408], [1.343, 5.426, 11.408], [5.37, 3.101, 11.408], [4.028, 0.775, 11.408], [-1.343, 5.426, 11.408], [2.685, 3.101, 11.408], [1.343, 0.775, 11.408], [0.0, 3.101, 11.408], [-2.685, 4.651, 9.182], [-4.028, 6.976, 9.182], [2.685, 4.651, 9.182], [-1.343, 2.326, 9.182], [5.37, 0.0, 9.182], [0.0, 4.651, 9.182], [4.028, 2.326, 9.182], [2.685, 0.0, 9.182], [1.343, 2.326, 9.182], [-1.343, 3.876, 7.0], [-2.685, 6.201, 7.0], [4.028, 3.876, 7.0], [0.0, 1.55, 7.0], [2.685, 6.201, 7.0], [1.343, 3.876, 7.0], [5.37, 1.55, 7.0], [0.0, 6.201, 7.0], [2.685, 1.55, 7.0]]}, "structure_after_dft": {"cell_A": [[8.056, 0.0, 0.0], [-4.028, 6.976, 0.0], [0.0, 0.0, 32.146]], "symbols": ["Se", "In", "Se", "In", "Se", "Se", "In", "Se", "In", "Se", "Se", "In", "Se", "In", "Se", "Se", "In", "Se", "In", "Se", "Ir", "Ir", "Ir", "Ir", "Ir", "Ir", "Ir", "Ir", "Ir", "Ir", "Ir", "Ir", "Ir", "Ir", "Ir", "Ir", "Ir", "Ir", "Ir", "Ir", "Ir", "Ir", "Ir", "Ir", "Ir", "Ir", "Ir", "Ir", "Ir", "Ir", "Ir", "Ir", "Ir", "Ir", "Ir", "Ir", "Ir", "Ir", "Ir", "Ir", "Ir", "Ir", "Ir", "Ir", "Ir"], "positions_A": [[2.676, 3.929, 18.336], [2.68, 6.193, 19.688], [2.712, 6.272, 22.18], [4.744, 5.115, 23.779], [2.716, 3.958, 25.106], [0.712, 7.318, 18.336], [0.794, 9.75, 19.535], [0.67, 9.746, 22.073], [2.717, 8.62, 23.772], [0.709, 7.441, 25.109], [6.702, 3.857, 17.866], [6.704, 6.022, 19.558], [6.741, 6.313, 22.086], [8.744, 5.113, 23.782], [6.741, 3.95, 25.101], [4.646, 7.322, 18.337], [4.554, 9.753, 19.543], [4.758, 9.745, 22.078], [6.742, 8.604, 23.83], [4.72, 7.439, 25.111], [5.344, 0.015, 15.896], [4.021, 2.322, 15.783], [2.685, 0.008, 15.783], [2.685, 4.621, 15.897], [1.349, 2.321, 15.783], [0.026, 0.015, 15.896], [0.02, 4.663, 15.822], [6.713, 2.302, 15.824], [5.35, 4.662, 15.824], [2.685, 6.201, 13.637], [5.37, 1.55, 13.637], [0.0, 6.201, 13.637], [4.028, 3.876, 13.637], [2.685, 1.55, 13.637], [-2.685, 6.201, 13.637], [1.343, 3.876, 13.637], [0.0, 1.55, 13.637], [-1.343, 3.876, 13.637], [4.028, 5.426, 11.422], [6.713, 0.775, 11.422], [1.343, 5.426, 11.422], [5.37, 3.101, 11.422], [4.028, 0.775, 11.422], [-1.343, 5.426, 11.422], [2.685, 3.101, 11.422], [1.343, 0.775, 11.422], [0.0, 3.101, 11.422], [-2.685, 4.651, 9.205], [-4.028, 6.976, 9.205], [2.685, 4.651, 9.205], [-1.343, 2.326, 9.205], [5.37, 0.0, 9.205], [0.0, 4.651, 9.205], [4.028, 2.326, 9.205], [2.685, 0.0, 9.205], [1.343, 2.326, 9.205], [-1.343, 3.876, 7.027], [-2.685, 6.201, 7.027], [4.028, 3.876, 7.027], [0.0, 1.55, 7.027], [2.685, 6.201, 7.027], [1.343, 3.876, 7.027], [5.37, 1.55, 7.027], [0.0, 6.201, 7.027], [2.685, 1.55, 7.027]]}}], "notes_on_the_results": {"notes": ["the sheet is polar, so its ionisation energy and affinity are those of the side that faces the contact; on the free sheet's far side the vacuum level differs from that side's by +1.36 eV, in r²SCAN", "some of the sheet's atoms lie about a bond's length from the contact's, so mixed states may lie in its gap"]}, "run_times": ["starting structure from the learned potential PET-MAD, 2 runs (56 to 65 atoms): 37 to 40 s each on 16 vCPUs (AMD EPYC, Intel Xeon).", "r²SCAN+rVV10 relaxation in our DFT code, 2 runs (56 to 65 atoms): 363 to 1,198 s each on 16 vCPUs (AMD EPYC, Intel Xeon).", "r²SCAN+rVV10 single point in our DFT code, 2 runs (56 to 65 atoms): 200 to 448 s each on 16 vCPUs (AMD EPYC).", "r²SCAN+rVV10 single points on the whole and its two parts in our DFT code, 2 runs (56 to 65 atoms): 113 to 294 s each on 16 vCPUs (AMD EPYC, Intel Xeon)."]}